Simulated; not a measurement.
{"formula": "TiBe12", "space_group": "I4/mmm", "property": "the elastic constants, and the bulk, shear and Young's moduli", "method": {"name": "small strains, starting from the crystal as relaxed in vdW-DF2", "program": "VASP 6.6.1", "run_in": "vdW-DF2", "as_run": ["VASP strained the relaxed crystal, in vdW-DF2."], "in_general": "The cell is strained slightly along each independent direction, its atoms are relaxed, and the elastic constants are read from the stresses, in the ground state's own method and magnetic order. The moduli are Hill's means for a dense polycrystal at 0 K. They say how a perfect crystal gives at first, and nothing of when it yields or breaks. Our DFT code, VASP or ABINIT gives the forces and stresses, and our own scripts fit the constants to them. Outside our DFT code they also relax the atoms, and they correct VASP's stress for its cutoff."}, "notes": ["VASP strained the relaxed crystal, in vdW-DF2."], "values": {"bulk_modulus_in_GPa": 129, "shear_modulus_in_GPa": 133, "Young's_modulus_in_GPa": 297}, "structure": {"cell": {"a": 7.311, "c": 4.129}, "sites": [["Ti", "2a", 0, 0, 0], ["Be", "8f", 0.25, 0.25, 0.25], ["Be", "8i", 0.352, 0, 0], ["Be", "8j", 0.2811, 0.5, 0]], "relaxed_in": "vdW-DF2", "starting_structure": "a calculated one from the Materials Project"}, "notes_on_the_results": {"notes": ["Elastic constants in GPa (atoms relaxed under strains of about 2%, x along a and y in the plane of a and b): C₁₁ = 355, C₁₂ = 3.8, C₁₃ = 36.9, C₃₃ = 299, C₄₄ = 122, C₆₆ = 117.", "A polycrystal, by Hill's mean: bulk modulus 129 GPa, shear modulus 133 GPa, Young's modulus 297 GPa, Poisson's ratio 0.12."]}, "run_times": {"this_calculation": ["The learned potential PET-OMat, finite-difference Hessian to precondition DFT's relaxation, 4 runs (13 atoms): 9 to 10 s each on 4 vCPUs (AMD EPYC), summing to 39 s.", "VASP, vdW-DF2 relaxation in a fixed cell for the elastic constants, 4 runs (13 atoms, 14×14×14 k-mesh): from 7.1 min to 16 min (both of those: 3 steps) on 16 vCPUs, summing to 49 min.", "Together these used 13 vCPU-hours."]}}